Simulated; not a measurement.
{"formula": "Ba2TmRuO6", "space_group": "Fm-3m", "property": "magnetic ordering temperature, exchange couplings and magnons", "method": {"name": "r²SCAN linear response, with a classical Monte Carlo", "program": "Our DFT code and UppASD 6.0.2", "known_error": "On insulators it came within a fifth of the measured ordering temperature for 10 of 16 in our first test, but within a quarter for only 3 of 11 in a second, where it gave 0.5 to 5 times the measured one."}, "notes": ["These values belong to the calculated collinear order, which may well not be the real one, and another order would have others.", "The spins are turned slightly, with all the electrons free to relax, and the energy is mapped on E = −Σ J e·e over pairs of unit vectors, so a positive J favours parallel spins.", "The response is on a k-mesh of 108 points, with 212 empty bands and a smearing of 0.05 eV.", "The model leaves out anisotropy, which can hold a collinear order against a small gain.", "The Curie–Weiss temperature is much rougher than an ordering temperature, and can have the wrong sign where couplings compete.", "A coupling's neighbours are the number of such pairs that an atom of its first site has, on average.", "With the same couplings, quantum spins S would have mean-field and Curie–Weiss temperatures (S + 1)/S times as large as these classical ones.", "The remaining notes are on the crystal's structure and ground state.", "Tm is calculated as trivalent, with its 4f electrons held in the core, so their moment and levels are left out. Its PAW file is pslibrary's, regenerated with an added f projector that was set by agreement with VASP.", "Tm's empty 4f level may really lie below the conduction band, and narrow the gap.", "r²SCAN can choose the wrong magnetic order, or give one to a crystal that really has none."], "caution": "Some of these results are doubtful; see the notes after them.", "structure": {"cell": {"a": 8.291}, "sites": [["Ba", "8c", 0.25, 0.25, 0.25], ["Tm", "4a", 0, 0, 0], ["Ru", "4b", 0.5, 0.5, 0.5], ["O", "24e", 0.2637, 0, 0]], "relaxed_in": "r²SCAN", "starting_structure": "a calculated one from the Materials Project"}, "values": {"neel_temperature_without_4f_moments_K": null, "mean_field_temperature_without_4f_moments_K": null, "curie_weiss_temperature_without_4f_moments_K": -277, "model_keeps_the_order": false, "magnon_bandwidth_meV": null, "mean_spins_with_what_they_induce_μB": {"Ru": 2.89}, "chief_couplings": [{"pair": "Ru–Ru", "distance_Å": 5.86, "neighbours": 4, "spins": "parallel", "J_meV": -7.68}, {"pair": "Ru–Ru", "distance_Å": 5.86, "neighbours": 8, "spins": "opposed", "J_meV": -5.31}, {"pair": "Ru–Ru", "distance_Å": 8.29, "neighbours": 4, "spins": "parallel", "J_meV": 0.37}, {"pair": "Ru–Ru", "distance_Å": 8.29, "neighbours": 2, "spins": "parallel", "J_meV": 0.26}, {"pair": "Ru–Ru", "distance_Å": 10.15, "neighbours": 24, "spins": "67% opposed", "J_meV": -0.03}]}, "ground_state": {"method": "r²SCAN", "program": "our DFT code", "energy_above_hull_meV_per_atom": 0, "magnetic_order_without_4f_moments": "antiferromagnetic"}, "notes_on_the_results": {"notes": ["In this calculation it is an insulator. The moment on O (0.11 μB) counts as induced, and not as a spin. The 4f spins of Tm are left out, since those electrons are held in the core. So these results are for the other spins alone. In the real crystal the 4f spins couple to those, which can change the order, its temperature and its magnons, most where the other spins' own couplings are weak.", "All of one atom's couplings add up to: Ru +14.0 meV. In such a sum each counts as positive where it favours this order. The model fades them out between 7 and 14 Å, and each sum is of the faded ones, though the chief couplings are given whole. Pairs that the crystal's symmetry relates have different couplings in this order, which no Heisenberg model on a rigid lattice would give. The couplings are therefore averaged, and then add up to: Ru +26.6 meV. In the model, parallel spins lie 49 meV per spin above this order, with the structure held.", "In the model this order is stable against every small turn, so no spiral, canting or other order lies lower. That is for the averaged couplings. With those that were calculated, a small turn lowers this order's energy markedly, so a canted state or another order may lie lower.", "In a classical Monte Carlo (UppASD) it orders at 43 K, against 103 K in mean field. Couplings that oppose this order cancel 48% of those that favour it. The Monte Carlo's figure is sensitive to errors in that share.", "Magnons, by UppASD's linear spin-wave theory without anisotropy: their band is 35 meV wide, and long waves travel at 22 km/s in the fastest direction and 5.7 in the slowest.", "Since the couplings that were calculated leave this order far from stable, neither its ordering temperatures nor its magnons count as values.", "In our tests this response put near neighbours' couplings up to about 4 meV too far in favour of the order that it started from. With couplings as weak as these, that can decide whether the order is stable, and raise its temperature and its magnons' energies and speeds.", "The remaining notes are on the crystal's structure and ground state.", "Without a U, the gap in r²SCAN of a compound with moments on an open d shell can be several times too narrow.", "The ground state leaves out spin–orbit coupling, which is strong on Ru, and can change or remove the moments, and with them the order and any gap."]}, "run_times": {"this_property": ["Our DFT code, r²SCAN single point (20 atoms, 64 k-points, spin-polarised, light settings): 16 s on 4 vCPUs (AMD EPYC).", "Our DFT code, r²SCAN single point with exchange couplings (20 atoms, 108 k-points, spin-polarised): 2.0 min on 16 vCPUs (AMD EPYC).", "UppASD, classical Heisenberg Monte Carlo temperature scan with the model's ground state and spin waves (2 spins and 78 couplings per cell, supercells of some thousands of spins): 19 s on 16 vCPUs (Intel Xeon).", "Together these used 39 vCPU-minutes."]}}